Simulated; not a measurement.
{"formula": "LiScF4", "space_group": "I4_1/a", "property": "surface energy and band edges", "of": {"face": "(1 0 1)", "termination": "F, with F at 1.21 Å, Li at 1.64 Å and F at 2.57 Å beneath it as cut"}, "method": {"name": "r²SCAN on a slab, with HSE06 for the band edges that are marked so", "program": "dft", "known_error": "In our tests on ten faces, ionisation energies were on average 0.4 eV off in HSE06 and 0.8 in r²SCAN, and up to 1.1 and 1.7 too low (MgO), and seven faces' affinities 0.3 and 0.4 eV off on average, and up to 0.9 and 1.2; the surface energy is untested."}, "notes": ["The band edges are the crystal's own, and leave out the face's states in the gap.", "The cut isn't flat, but goes round some atoms.", "The cut breaks 21.5 Sc–F (2.09 to 2.19 Å) bonds per nm², for the two new faces together.", "The slab is bare and stoichiometric. A learned potential (PET-OMat) chose its cut and starting positions, from which r²SCAN relaxed it, with its middle held. A reconstruction may have been missed.", "The remaining notes are on the crystal's structure and ground state.", "The measured crystal that matches it was made under high pressure, and may be only metastable at normal pressure.", "The gap of a halide in r²SCAN is typically 25 to 35% too narrow, by our tests."], "caution": "Some of these results are doubtful; see the notes after them.", "values": {"surface_energy_J_per_m2": 0.77, "ionisation_energy_eV": 9.81, "electron_affinity_eV": 2.82, "ionisation_energy_hse06_eV": 11.01, "electron_affinity_hse06_eV": 2.17, "gap_at_face_eV": 6.47, "filled_surface_states_above_valence_top_eV": 0.53, "tensile_surface_stress_averaged_over_directions_N_per_m": 0.5, "outer_atoms_move_out_from_slab_middle_A": {"F": -0.97}}, "structure": {"origin_choice": 2, "cell": {"a": 4.971, "c": 10.05}, "sites": [["Li", "4a", 0, 0.25, 0.125], ["Sc", "4b", 0, 0.25, 0.625], ["F", "16f", 0.1761, 0.0379, 0.7949]], "relaxed_in": "r²SCAN", "starting_structure": "a measured one from the Crystallography Open Database", "slab": {"atoms": 60, "thickness_A": 22.3, "surface_cell": {"a": 4.97, "b": 6.13, "gamma": 113.9}}}, "ground_state": {"method": "r²SCAN", "program": "dft", "energy_above_hull_meV_per_atom": 0, "magnetic_order": "none"}, "notes_on_the_results": {"notes": ["Relaxing forms new Sc–F bonds of 1.92 Å in place of severed ones.", "It moves F atoms by up to 2.2 Å, so the values are of a face that has rearranged, and may no longer end as it was cut.", "The gap is wider than any in our tests, so the band edges may be off by more than in those.", "Another cut of this face gives 0.65 J/m²."]}, "run_times": {"this_property": ["The learned potential PET-OMat, first guess at the structure, which DFT may not use (12 atoms): 10 s on 4 vCPUs (Intel Xeon).", "The learned potential PET-OMat, screening and relaxations of candidate slabs, 3 runs (at most 128 atoms): from 71 s (1 face) to 5.8 min (12 faces) on 16 vCPUs (AMD EPYC), summing to 8.3 min.", "r²SCAN relaxation in a fixed cell, 10 runs (cell with vacuum): from 11 s (36 atoms, 16 k-points, 5 steps) to 41 s (48 atoms, 9 k-points, 9 steps) on 16 vCPUs (Intel Xeon), summing to 4.2 min.", "r²SCAN single point, 10 runs (cell with vacuum): from 9 s (36 atoms, 25 k-points) to 26 s (60 atoms, 20 k-points) on 16 vCPUs (Intel Xeon), summing to 3.1 min.", "r²SCAN single point, 8 runs: from 4 s (12 atoms, 5×5×5 k-mesh) to 24 s (48 atoms, 4 k-points, cell with vacuum) on 4 vCPUs (Intel Xeon), summing to 2.0 min.", "r²SCAN single point with band energies, 5 runs (cell with vacuum): from 28 s (60 atoms, 20 k-points, bands at 29 k-points) to 47 s (48 atoms, 25 k-points, bands at 38 k-points) on 16 vCPUs (Intel Xeon), summing to 3.4 min.", "r²SCAN single point with band energies, 2 runs (12 atoms, bands at 1 k-point): 5 s (75 k-points) and 6 s (4×4×4 k-mesh) on 4 vCPUs (Intel Xeon).", "HSE06 single point with band energies (12 atoms, 4×4×4 k-mesh, bands at 5 k-points): 13 s on 16 vCPUs (AMD EPYC).", "HSE06 single point, 5 runs (cell with vacuum): from 18 s (36 atoms, 6 k-points) to 38 s (48 atoms, 4 k-points) on 16 vCPUs (Intel Xeon), summing to 2.4 min.", "Together these used 5.9 vCPU-hours.", "These runs were for 5 cuts of its faces together."]}}